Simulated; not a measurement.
{"subject": "Diffusion of one Cu adatom at a B step (with a triangular microfacet) of Ti(0001)", "series": ["Adatoms at a B step (with a triangular microfacet) of Ti(0001), in which the adatom changes", "Cu adatoms at a B step (with a triangular microfacet) of metals' close-packed faces, in which the substrate's metal changes"], "substrate": "The cell has Ti₁₀₈ and one adatom, in 8.70 × 20.62 Å at 90°, and is 25.3 Å high. It was cut from the hcp crystal (a = 2.901 Å in PBEsol, and r²SCAN+rVV10's c/a of 1.580), with close-packed rows along x, and its lowest 54 atoms are held. The slab is the vicinal (1 0 -1 8) face, whose straight steps have no kinks and lie only four or five rows apart. In PBEsol the slab's moments of over 0.3 μB are of both signs. The clean slab was relaxed in each semilocal method, also from one random shake, which found nothing lower by over 0.02 eV. No other reconstruction was tried, whatever the real face does.", "method": {"PBEsol": "Plane-wave PAW in the DFT code, with a cutoff of 420 eV (the middle of a smooth one), 4 × 2 k-points shifted off Γ, Gaussian smearing of 0.15 eV extrapolated to zero, and a dipole correction. Spin is collinear, with a free moment. Each site and saddle is converged to 0.03 eV/Å on DFT's own forces, and each saddle's DFT curvature along its path is negative or nearly zero, unless a doubt says otherwise. Forces had an SCF tolerance of 1e-6 eV an atom, which is looser than the default. Each energy had the default, and the program's search for lower electronic states. In a magnetic slab that search keeps the order of the slab's moments.", "r²SCAN+rVV10": "Converged in the same way at its own lattice constant (+0.9%), with a cutoff of 450 eV. PBEsol's points didn't give its barriers, so it had a search of its own, from those paths.", "RPBE": "Converged in the same way at its own lattice constant (+2.3%), with a cutoff of 420 eV. Its points began at PBEsol's, and it had no search of its own for other sites or paths.", "search": "The learned potential PET-MAD-S v1.6.0, corrected to this case's 47 PBEsol points, proposed the structures. From 21 unlike places it found 10 sites and traced 7 paths between sites, and 3 exchanges with one surface atom, of which DFT followed the lowest if it came within about 0.6 eV of the hops. Every energy here is DFT's, but which sites a saddle joins, and the stability of each point in other directions, rest on that corrected potential.", "left_out": "The energies have no zero-point or thermal part, and no spin–orbit coupling. The cell is neutral, and the surface has no defects but those named."}, "known_errors": ["Against 5 measured barriers along steps, r²SCAN+rVV10's median error is 35% (0.27 eV), and against 10 measured Ehrlich–Schwoebel barriers it is 0.15 eV (120% of their mean size), with 0.68 eV the worst. PBEsol's are 39% and 136%, and RPBE's 30% and 98%. Always guessing the median measured value would err by 18% and 0.05 eV (44%), so both miss our marks. It was noticed afterwards that one measured descent probably counts from a trap at the step's brink. Counted so, r²SCAN+rVV10's median error falls to 0.10 eV (85%), which still misses. Real steps have kinks, at which descent can be easier. On flat faces, mostly of metals, r²SCAN+rVV10's barriers have a median error of 26% against 87 measurements, which misses our mark of 20%.", "Against 26 measured adsorption energies of metal atoms, nearly all on metals, r²SCAN+rVV10's median error is 26% (0.53 eV; always guessing the measured median gives 15%), and it binds too strongly in 21. That misses our mark of 10%.", "A harder search from other starts, begun on another potential, was made for 7 random cases of this sort (1 slower one had not ended, and may do worse). It changed none of 27 barriers by over 0.03 eV, and 1 more had a value in only one of the searches. Rearranged structures are only met by chance, and it met one over 0.1 eV below the usual search's lowest in none of those cases.", "In 4 random cases at steps, one more layer with a finer k-mesh and more vacuum changed barriers by a mean of 0.02 eV (4% of their mean size) and at most 0.05 eV, and adsorption energies by a mean of 0.01 eV (1% or less of their mean size) and at most 0.01 eV. It changed one case's Ehrlich–Schwoebel barriers by more, from +0.09 to -0.06 eV by a hop, and from -0.07 to -0.16 by exchange. Wider terraces weren't tried. "], "meanings": "An adsorption energy is from the clean slab and the free atom, and is negative where the atom binds. The terrace's hop runs along the step, between the first and second rows behind the edge's own. A barrier for descending counts from the lowest site at the brink, or from the terrace's if the brink has none. An Ehrlich–Schwoebel barrier is the descent's saddle less that of the terrace's hop. In an exchange the adatom takes the place of an atom of the edge, and pushes it out to the step's foot. Exchange on the terrace and along the foot isn't covered, though on some (100) faces it is the terrace's easier move.", "energies_eV": {"barrier for hopping on the terrace": {"PBEsol": 0.009, "RPBE": 0.041}, "barrier for hopping along the step's foot": {"PBEsol": 0.134, "RPBE": 0.249}, "barrier for descending by a hop": {"PBEsol": 0.883, "r²SCAN+rVV10": 0.782, "RPBE": 0.702}, "Ehrlich–Schwoebel barrier, by a hop": {"PBEsol": 0.919, "r²SCAN+rVV10": 0.627, "RPBE": 0.619}, "barrier for descending by exchange": {"PBEsol": 0.249, "r²SCAN+rVV10": 0.267, "RPBE": 0.387}, "Ehrlich–Schwoebel barrier, by exchange": {"PBEsol": 0.285, "r²SCAN+rVV10": 0.112, "RPBE": 0.304}, "energy at the step's foot, from the terrace": {"PBEsol": -0.346, "r²SCAN+rVV10": -0.51, "RPBE": -0.322}, "adsorption energy at the step's foot": {"PBEsol": -4.225, "r²SCAN+rVV10": -4.188, "RPBE": -3.368}}, "not_found": ["The barrier for hopping along the step's foot isn't given in r²SCAN+rVV10, as its route has two near copies of one saddle at unlike heights, and in unlike magnetic states of the step's edge."], "agreement_between_methods": ["The barrier for hopping along the step's foot spans 0.115 eV among these 2 methods, or 60% of their mean size.", "The adsorption energy at the step's foot spans 0.857 eV among these 3 methods, or 22% of their mean size.", "Of descent by a hop and descent by exchange, descent by exchange is lower in PBEsol, r²SCAN+rVV10 and RPBE.", "They agree on the sign of each energy that more than one of them gives."], "rates_per_second": {"about": "At 25, 100, 250 and 400 °C, for crossing one copy of that saddle from the site that its barrier counts from, by transition-state theory with no tunnelling or recrossing. Every method takes PBEsol's prefactors, which treat the adatom alone, on a held slab, as a quantum harmonic oscillator. The prefactors haven't been checked against measurements, and an error of 0.1 eV in a barrier changes a rate 49-fold at 25 °C and 5.6-fold at 400 °C.", "hopping on the terrace": {"prefactor": "1.7e12, 1.7e12, 1.7e12, 1.7e12 (from vibrations of 2.1, 2.6 and 5.0 THz at the site, and 3.2 and 5.0 THz across the saddle)", "note": "The barrier is under 3 kT from 25 °C in PBEsol and RPBE, and from 250 °C in r²SCAN+rVV10. The motion is then no longer by separate hops, and the rate is only a scale.", "PBEsol": "1.2e12, 1.3e12, 1.4e12, 1.5e12", "r²SCAN+rVV10": "3.8e10, 8.2e10, 2.0e11, 3.2e11", "RPBE": "3.5e11, 4.8e11, 6.9e11, 8.5e11", "fastest_over_slowest": "32, 16, 7.2, 4.6"}, "hopping along the step's foot": {"prefactor": "1.7e12, 1.7e12, 1.7e12, 1.7e12 (from vibrations of 2.7, 3.1 and 4.4 THz at the site, and 4.3 and 5.1 THz across the saddle)", "note": "The barrier is under 3 kT from 250 °C in PBEsol. The motion is then no longer by separate hops, and the rate is only a scale.", "PBEsol": "9.3e9, 2.7e10, 8.8e10, 1.7e11", "RPBE": "1.1e8, 7.4e8, 6.9e9, 2.4e10", "fastest_over_slowest": "88, 36, 13, 7.3"}, "descending by a hop": {"prefactor": "2.0e12, 2.0e12, 2.0e12, 2.0e12 (from vibrations of 2.3, 2.4 and 5.1 THz at the site, and 2.9 and 4.7 THz across the saddle)", "PBEsol": "2.4e-3, 2.4e0, 6.3e3, 5.0e5", "r²SCAN+rVV10": "1.2e-1, 5.6e1, 5.9e4, 2.8e6", "RPBE": "2.8e0, 6.7e2, 3.5e5, 1.1e7", "fastest_over_slowest": "1.1e3, 2.8e2, 55, 23"}, "descending by exchange": {"prefactor": "1.7e12, 1.7e12, 1.7e12, 1.7e12 (assumed to be that for hopping on the terrace, so these rates may be tenfold off or more)", "PBEsol": "1.1e8, 7.5e8, 6.9e9, 2.3e10", "r²SCAN+rVV10": "5.3e7, 4.3e8, 4.6e9, 1.7e10", "RPBE": "4.9e5, 1.0e7, 3.2e8, 2.2e9", "fastest_over_slowest": "2.2e2, 73, 21, 11"}}, "sites_and_saddles_in_PBEsol": {"terrace site": {"nearest_neighbours_A": "1 Ti at 2.49, 1 Ti at 2.53, 1 Ti at 2.55", "distance_beyond_the_edge's_row_A": -3.46, "height_over_the_edge's_row_A": 1.96, "most_displaced_atom_of_the_slab": "Ti, by 0.08 Å", "adatom's_Hirshfeld_moment_muB_along_the_top_layer's": 0.0, "change_in_the_work_function_eV": -0.02, "atoms_around_the_adatom_A": "Cu 0.00 0.00 0.00; Ti -0.04 -1.23 -2.16; Ti 1.42 1.36 -1.59; Ti -1.50 1.35 -1.57; Ti 2.81 -1.21 -2.05; Ti -2.91 -1.22 -2.06; Ti -0.04 3.76 -1.13"}, "saddle on the terrace": {"energy_over_the_terrace_site_eV": 0.009, "nearest_neighbours_A": "1 Ti at 2.45, 1 Ti at 2.46, 1 Ti at 2.80", "distance_beyond_the_edge's_row_A": -3.83, "height_over_the_edge's_row_A": 1.94, "most_displaced_atom_of_the_slab": "Ti, by 0.17 Å", "adatom's_Hirshfeld_moment_muB_along_the_top_layer's": 0.0, "change_in_the_work_function_eV": -0.02, "adatom's_rough_share_of_the_motion_along_the_path": 0.94, "atoms_around_the_adatom_A": "Cu 0.00 0.00 0.00; Ti -0.59 1.80 -1.55; Ti 0.94 -0.89 -2.09; Ti -1.88 -0.80 -1.90; Ti 2.28 1.62 -1.36; Ti -0.54 0.39 -3.97; Ti -3.47 1.69 -1.39"}, "site at the brink": {"energy_over_the_terrace_site_eV": 0.046, "nearest_neighbours_A": "2 Ti at 2.51, 1 Ti at 2.52", "distance_beyond_the_edge's_row_A": -1.56, "height_over_the_edge's_row_A": 1.96, "most_displaced_atom_of_the_slab": "Ti, by 0.06 Å", "adatom's_Hirshfeld_moment_muB_along_the_top_layer's": 0.01, "change_in_the_work_function_eV": 0.0, "atoms_around_the_adatom_A": "Cu 0.00 0.00 0.00; Ti -0.02 1.96 -1.57; Ti 1.44 -0.50 -2.00; Ti -1.47 -0.50 -1.99; Ti 2.86 1.93 -1.51; Ti -2.91 1.94 -1.51; Ti -0.02 -3.06 -2.46; Ti -0.02 0.58 -4.01"}, "saddle of the descent by a hop": {"energy_over_the_terrace_site_eV": 0.929, "nearest_neighbours_A": "1 Ti at 2.47, 1 Ti at 2.48", "distance_beyond_the_edge's_row_A": 1.13, "height_over_the_edge's_row_A": 1.65, "most_displaced_atom_of_the_slab": "Ti, by 0.10 Å", "adatom's_Hirshfeld_moment_muB_along_the_top_layer's": 0.0, "change_in_the_work_function_eV": 0.07, "adatom's_rough_share_of_the_motion_along_the_path": 0.96, "atoms_around_the_adatom_A": "Cu 0.00 0.00 0.00; Ti 1.43 -0.69 -1.90; Ti -1.43 -0.69 -1.90; Ti 0.00 -3.18 -2.22; Ti 0.00 0.34 -3.90; Ti 1.44 2.61 -3.08; Ti -1.44 2.61 -3.08"}, "saddle of the descent by exchange": {"energy_over_the_terrace_site_eV": 0.295, "nearest_neighbours_A": "1 Ti at 2.43, 1 Ti at 2.52, 1 Ti at 2.58, 1 Ti at 2.88", "distance_beyond_the_edge's_row_A": -1.08, "height_over_the_edge's_row_A": 1.44, "most_displaced_atom_of_the_slab": "Ti, by 0.79 Å", "adatom's_Hirshfeld_moment_muB_along_the_top_layer's": 0.0, "change_in_the_work_function_eV": 0.09, "adatom's_rough_share_of_the_motion_along_the_path": 0.37, "atoms_around_the_adatom_A": "Cu 0.00 0.00 0.00; Ti -0.24 2.15 -1.10; Ti 1.37 -1.33 -1.63; Ti -1.65 -1.21 -1.57; Ti 2.35 1.19 -1.16; Ti -0.14 0.13 -3.32; Ti -2.87 1.29 -1.15"}, "site at the step's foot": {"energy_over_the_terrace_site_eV": -0.346, "nearest_neighbours_A": "1 Ti at 2.52, 1 Ti at 2.58, 1 Ti at 2.59, 1 Ti at 2.74, 1 Ti at 2.75", "distance_beyond_the_edge's_row_A": 2.26, "height_over_the_edge's_row_A": -0.17, "most_displaced_atom_of_the_slab": "Ti, by 0.13 Å", "adatom's_Hirshfeld_moment_muB_along_the_top_layer's": -0.01, "change_in_the_work_function_eV": 0.06, "atoms_around_the_adatom_A": "Cu 0.00 0.00 0.00; Ti -0.02 -1.15 -2.24; Ti 1.46 1.30 -1.68; Ti -1.50 1.29 -1.67; Ti 1.43 -2.33 -0.27; Ti -1.46 -2.32 -0.27; Ti 2.88 -1.18 -2.26; Ti -2.92 -1.18 -2.26; Ti -0.02 3.77 -1.05; Ti -0.02 0.99 -3.99"}, "saddle along the step's foot": {"energy_over_the_terrace_site_eV": -0.212, "nearest_neighbours_A": "1 Ti at 2.40, 1 Ti at 2.47, 2 Ti at 2.65", "distance_beyond_the_edge's_row_A": 2.08, "height_over_the_edge's_row_A": -0.3, "most_displaced_atom_of_the_slab": "Ti, by 0.43 Å", "adatom's_Hirshfeld_moment_muB_along_the_top_layer's": 0.0, "change_in_the_work_function_eV": 0.05, "adatom's_rough_share_of_the_motion_along_the_path": 0.86, "atoms_around_the_adatom_A": "Cu 0.00 0.00 0.00; Ti 0.00 1.65 -1.74; Ti 0.00 -2.47 -0.02; Ti -1.43 -1.02 -1.98; Ti 1.43 -1.02 -1.98; Ti -2.86 1.32 -1.36; Ti 2.86 1.32 -1.36; Ti -2.91 -2.17 -0.12; Ti 2.91 -2.17 -0.12"}}, "clean_surface": {"work_function_eV": {"PBEsol": 4.04, "r²SCAN+rVV10": 3.88, "RPBE": 3.73}, "largest_Hirshfeld_moment_of_an_atom_muB": {"PBEsol": 0.6, "r²SCAN+rVV10": 1.8, "RPBE": 1.23}}, "free_atom": {"moment_muB": {"PBEsol": 1.0, "r²SCAN+rVV10": 1.0, "RPBE": 1.0}}, "run_times": ["r²SCAN+rVV10 relaxation of a bulk metal in the DFT code (2 atoms): 12 s on 8 vCPUs (AMD EPYC).", "r²SCAN+rVV10 relaxation of a clean slab (108 atoms): 9,922 s on 16 vCPUs (AMD EPYC).", "PBEsol relaxation of a bulk metal in the DFT code (2 atoms): 9 s on 8 vCPUs (AMD EPYC).", "PBEsol relaxation of a clean slab, 2 runs (108 atoms): 1,695 to 2,604 s each on 16 vCPUs (AMD EPYC, Intel Xeon).", "search for sites and paths on the learned potential PET-MAD-S v1.6.0 (109 atoms): 1,366 s on 8 vCPUs (AMD EPYC).", "PBEsol single points that steer the search in the DFT code, 11 runs (109 atoms): 805 to 5,800 s each on 16 vCPUs (AMD EPYC, Intel Xeon, Intel Xeon Platinum 8488C).", "search for sites and paths on the learned potential PET-MAD-S v1.6.0, corrected to the DFT points so far, 11 runs (109 atoms): 355 to 2,216 s each on 8 vCPUs (AMD EPYC, Intel Xeon).", "PBEsol points that settle a minimum, and its search for lower states, in the DFT code, 4 runs (109 atoms): 1,637 to 4,004 s each on 16 vCPUs (AMD EPYC, AMD EPYC 9755, Intel Xeon).", "PBEsol points that settle a saddle, and its search for lower states, in the DFT code, 3 runs (109 atoms): 93 to 147 s each on one H100.", "PBEsol points that settle a saddle, and its search for lower states, in the DFT code (109 atoms): 3,258 s on 16 vCPUs (Intel Xeon 6975P-C).", "PBEsol points that settle a minimum, and its search for lower states, in the DFT code, 2 runs (109 atoms): 70 to 82 s each on one H100.", "PBEsol single point of a clean slab, with the search for lower states, in the DFT code (108 atoms): 4,026 s on 16 vCPUs (Intel Xeon 6975P-C).", "PBEsol states of a free atom in the DFT code (1 atoms): 11 s on 8 vCPUs (AMD EPYC).", "PBEsol single points for the adatom's vibrations in the DFT code, 3 runs (109 atoms): 1,717 to 3,655 s each on 16 vCPUs (Intel Xeon).", "PBEsol single points for the adatom's vibrations in the DFT code, 3 runs (109 atoms): 54 to 63 s each on one H100.", "r²SCAN+rVV10 single point of a clean slab, with the search for lower states, in the DFT code (108 atoms): 2,130 s on 16 vCPUs (AMD EPYC).", "r²SCAN+rVV10 states of a free atom in the DFT code (1 atoms): 31 s on 8 vCPUs (AMD EPYC).", "r²SCAN+rVV10 points that settle a minimum, and its search for lower states, in the DFT code, 3 runs (109 atoms): 2,401 to 3,891 s each on 32 vCPUs (AMD EPYC, Intel Xeon).", "r²SCAN+rVV10 points that settle a saddle, and its search for lower states, in the DFT code, 7 runs (109 atoms): 94 to 274 s each on one H100.", "r²SCAN+rVV10 points that settle a saddle, and its search for lower states, in the DFT code (109 atoms): 2,228 s on 32 vCPUs (AMD EPYC).", "r²SCAN+rVV10 single points that steer the search in the DFT code, 10 runs (109 atoms): 22 to 53 s each on one H100.", "r²SCAN+rVV10 points that settle a minimum, and its search for lower states, in the DFT code, 7 runs (109 atoms): 64 to 145 s each on one H100.", "RPBE relaxation of a bulk metal in the DFT code (2 atoms): 9 s on 8 vCPUs (AMD EPYC).", "RPBE relaxation of a clean slab, 2 runs (108 atoms): 930 to 3,519 s each on 16 vCPUs (Intel Xeon).", "RPBE single point of a clean slab, with the search for lower states, in the DFT code (108 atoms): 2,625 s on 16 vCPUs (AMD EPYC 9755).", "RPBE states of a free atom in the DFT code (1 atoms): 11 s on 8 vCPUs (AMD EPYC).", "RPBE points that settle a minimum, and its search for lower states, in the DFT code, 3 runs (109 atoms): 1,168 to 1,995 s each on 16 vCPUs (AMD EPYC, Intel Xeon).", "RPBE points that settle a saddle, and its search for lower states, in the DFT code, 3 runs (109 atoms): 62 to 86 s each on one H100.", "RPBE points that settle a saddle, and its search for lower states, in the DFT code (109 atoms): 5,181 s on 16 vCPUs (Intel Xeon)."]}